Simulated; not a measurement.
{"formula": "Ca(AsF6)2", "space_group": "I-42d", "property": "large polarons", "method": {"name": "r²SCAN, by Fröhlich's model and Feynman's solution of it, from the band masses, the Born charges and the vibrations at Γ", "program": "dft", "known_error": "In our tests on six simple semiconductors and halides, the electrons' coupling lay within 20% of the value that follows from measurements in five (listed by Devreese, arXiv:cond-mat/0004497) and was half of it in CuCl (whose measured phonon we took from memory), and holes, edges of d or f bands and compounds of Pb, Bi or Po weren't tested."}, "notes": ["Spin–orbit coupling is left out. Where an edge is made of the levels of As, other than s levels, it can change that carrier's mass severalfold, and the other values change with the mass.", "Masses are in electron masses, at the polar phonons' energy from each band edge, and α is the Fröhlich coupling. The model leaves out short-range forces, which can trap a carrier whatever its α.", "Here k is in the reciprocal vectors of the cell that is given.", "The remaining notes are on the crystal's structure and ground state.", "The gap of a halide in r²SCAN is typically 25 to 35% too narrow, by our tests."], "caution": "Some of these results are doubtful; see the notes after them.", "values": {"electron_frohlich_coupling": 5.69, "electron_polaron_binding_meV": null, "electron_polaron_mass_m_e": null, "hole_frohlich_coupling": null, "hole_polaron_binding_meV": null, "hole_polaron_mass_m_e": null, "mean_longitudinal_polar_phonon_meV": 43}, "structure": {"cell": {"a": 7.779, "c": 15.618}, "sites": [["Ca", "4a", 0, 0, 0], ["As", "8c", 0, 0, 0.2197], ["F", "16e", 0.0413, 0.1459, 0.8643], ["F", "16e", 0.0454, 0.1538, 0.7069], ["F", "16e", 0.063, 0.2186, 0.2165]], "relaxed_in": "r²SCAN", "starting_structure": "a guess, made by putting other elements into another crystal's structure, and relaxing or resizing it with learned potentials"}, "ground_state": {"method": "r²SCAN", "program": "dft", "energy_above_hull_meV_per_atom": 0, "magnetic_order": "none"}, "notes_on_the_results": {"notes": ["ε∞ is 1.82 and ε₀ is 3.77, and 1/ε∞ − 1/ε₀, as a mean over directions, is 0.284. The longitudinal polar modes that screen most lie between 24 and 95 meV. One mean stands for them only roughly.", "Electrons, at Γ: the conductivity mass is 1.1, and α uses ⟨√m⟩² = 1.1. Summed over the polar modes, α is 5.69, and with a mean phonon of 43 meV the length √(ħ/2mω) is 9.0 Å. The polaron is bound by 272 meV, and its mass is 6.2. The polaron's binding and mass count as no value, since so strongly coupled a carrier may well trap itself and hop, which a large polaron's model doesn't describe.", "Holes, at the zone-boundary point k = (0.5, 0, 0.5): their bands are flat in some direction, so they have no mass, and the model doesn't apply.", "The stiffness against its softest strain is too small, or too uncertain, to tell whether the structure is mechanically stable.", "The remaining notes are on the crystal's structure and ground state.", "Learned potentials relaxed some other structures of this formula and put them higher, and DFT didn't calculate them, so one may still be lower."]}, "run_times": {"this_property": ["r²SCAN DFPT Γ-point phonons, permittivity and Born charges with their ground state (30 atoms, 16 k-points, further k-points of its own for the field's response): 78 s on 16 vCPUs (Intel Xeon).", "r²SCAN single point with band energies, 2 runs (30 atoms, 16 k-points): 25 s (bands at 49 k-points) and 27 s (bands at 105 k-points) on 16 vCPUs.", "Together these used 35 vCPU-minutes."]}}